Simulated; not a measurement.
{"formula": "NaF", "space_group": "Fm-3m", "property": "the gap in a hybrid that is tuned to an exact condition in this crystal", "method": {"name": "an optimally tuned hybrid, starting from the crystal as relaxed in r²SCAN", "program": "Our DFT code; Quantum ESPRESSO 7.5 and the patched development version 8.0dev_s227 for the tuning; Wannier90 4.0.3", "run_in": "an optimally tuned hybrid", "in_general": "It is a PBE-based variant of Wing et al.'s hybrid (arXiv:2012.03278). Exact exchange has a share 1/ε∞ at long range. At short range it is tuned until removing an electron from a valence Wannier function costs its level's depth. Elements beyond Ni bring spin–orbit coupling. On 16 simple solids' measured cells, ours missed measured gaps by 0.13 eV on average, 0.4 at worst, allowing for omitted zero-point motion. Quantum ESPRESSO gives the energies, Wannier90 the function, pydefect the images' term and our DFT code the bands. Our own scripts find the share and the function's level and spread, and take spin–orbit coupling and off-mesh edges from a simpler hybrid.", "caveats": ["With r²SCAN's permittivity in place of a hybrid's, this version's gaps lay 0.1 eV under the published method's on average in 16 solids, and 0.3 eV under at most."]}, "notes": ["The crystal as relaxed in r²SCAN was calculated, with no atom moved, in a hybrid based on PBE whose share of exact exchange changes smoothly with the distance between electrons, from one value to another, and is half-way at 1.3 Å. That distance, set by a range parameter of 0.2 per bohr, is held fixed. Quantum ESPRESSO and Wannier90 tuned the share, and our DFT code gave the bands.", "The share at short range was tuned on a Wannier function of the topmost isolated valence bands (3 per formula unit), the one whose mean level was highest in a first trial. Its centre is at F, and its spread is 0.59 Å².", "This is the gap of a rigid lattice. Zero-point motion narrows MgO's by 0.5 eV and LiF's by 1.2 (Miglio et al., arXiv:2011.12765; Engel et al., arXiv:2205.04265)."], "values": {"band_gap_by_the_optimally_tuned_hybrid_in_eV": 12.57, "excess_of_the_least_direct_gap_over_the_band_gap_by_the_optimally_tuned_hybrid_in_eV": 0, "tuned_share_of_exact_exchange_at_short_range_in_%": 48.3, "spread_of_the_Wannier_function_that_it's_tuned_on_in_Å²": 0.59}, "structure": {"cell": {"a": 4.594}, "sites": [["Na", "4a", 0, 0, 0], ["F", "4b", 0.5, 0.5, 0.5]], "relaxed_in": "r²SCAN", "starting_structure": "a measured one from the Crystallography Open Database"}, "notes_on_the_results": {"notes": ["At long range the share is 55.1%, the inverse of the electronic permittivity, which by perturbation theory in r²SCAN is 1.82.", "In exact theory, taking an electron out of the highest filled level costs just that level's depth. A solid's bands are too spread out to show whether a hybrid obeys this, so it is asked of the function. In a cell of 40 atoms, with 1.46 eV added for the hole's periodic images, taking the electron out cost 0.37 eV more than the depth at a share of 42%, and 0.02 eV more than the depth at a share of 48%. A straight line through those gives the tuned share, 48.3%. An error of a tenth in the images' term would move that by 2.4 points.", "Band gap in the tuned hybrid, without spin–orbit coupling: 12.57 eV, direct, at Γ."]}, "run_times": {"this_calculation": ["Our DFT code, r²SCAN DFPT permittivity and Born charges with their ground state (2 atoms, 7×7×7 k-mesh): 5 s on 4 vCPUs (Intel Xeon).", "pydefect, image-charge correction: 2 s on 4 vCPUs (AMD EPYC).", "Our DFT code, PBE-based global hybrid single point (2 atoms, 6×6×6 k-mesh): 2 s on 16 vCPUs (Intel Xeon).", "Our DFT code, range-separated hybrid single point (2 atoms, 6×6×6 k-mesh): 4 s on 16 vCPUs (Intel Xeon)."]}}